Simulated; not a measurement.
{"formula": "TiNbPd2", "space_group": "P4/mmm", "property": "relaxed structure and formation energy", "method": {"name": "r²SCAN", "program": "dft", "known_error": "On alloys and other crystals with few anions or none in our tests, it missed measured formation enthalpies by 0.05 eV per atom and volumes by 1.5% on average. Its competing phases and elements may have used any of our builds. Put on one zero, their energies agreed within 0.13 meV per atom in nine of ten, but about one magnetic run in fifty ended in another state."}, "notes": ["A learned potential took the relaxation's first steps, and DFT finished it. No distortion of lower symmetry was looked for, except any that an order of spins or orbitals brings, so the crystal may be unstable against one.", "The hull is built from a list of measured and predicted phases of these elements, in the same method. Most of those were relaxed by a learned potential and then loosely by DFT, which in a few left the potential's cell as it was.", "In our tests the cohesive energies of 22 transition metals missed by 0.4 eV per atom on average, and a compound carries its elements' errors in proportion.", "The states at the Fermi level are averaged over about 0.1 eV.", "The formation energy is relative to ω-Ti (lower in r²SCAN than its usual form), bcc Nb and fcc Pd (ferromagnetic in r²SCAN, unlike the real metal; the moments lower that metal by about 10 meV per Pd atom).", "Our list of phases has no other structure of this formula, so none was compared.", "r²SCAN can give a metal moments that are too large, or that the real one lacks, and can choose the wrong order."], "caution": "Some of these results are doubtful; see the notes after them.", "structure": {"cell": {"a": 2.813, "c": 7.962}, "sites": [["Ti", "1a", 0, 0, 0], ["Nb", "1b", 0, 0, 0.5], ["Pd", "2h", 0.5, 0.5, 0.2414]], "relaxed_in": "r²SCAN", "before_relaxation": {"source": "a calculated one from the Alexandria database", "space_group": "P4/mmm", "cell": {"a": 2.826, "c": 8.029}, "sites": [["Ti", "1a", 0, 0, 0], ["Nb", "1b", 0, 0, 0.5], ["Pd", "2h", 0.5, 0.5, 0.2405]]}}, "values": {"formation_energy_eV_per_atom": -0.421, "energy_above_hull_meV_per_atom": 69, "cohesive_energy_eV_per_atom": 5.25, "band_gap_eV": 0.0, "states_at_fermi_level_per_eV_per_atom": 0.87, "unenhanced_sommerfeld_coefficient_mJ_per_K2_per_mol_of_atoms": 2.04, "density_g_per_cm3": 9.32, "volume_Å3_per_atom": 15.75, "magnetic_order": "antiferromagnetic", "kind_of_order_is_decided_in_this_method": false, "net_moment_μB_per_formula_unit": 0.0, "dimensions_of_bonding": 3, "is_polar": false, "nearest_neighbours_Å": {"Ti–Pd": 2.77, "Nb–Nb": 2.81}, "neighbours": {"Ti": "8 Pd at 2.77 Å and 4 Ti at 2.81 Å [cuboctahedron]", "Nb": "4 Nb at 2.81 Å and 8 Pd at 2.86 Å [cuboctahedron]", "Pd": "4 Ti at 2.77 Å, 4 Pd at 2.81 Å and 4 Nb at 2.86 Å [cuboctahedron]"}, "shortest_distances_of_other_pairs_Å": {"Ti–Nb": 3.98}, "lowest_mixture_of_other_formulas": [{"formula": "TiPd2", "space_group": "Immm", "share_of_atoms": 0.6, "formation_energy_eV_per_atom": -0.649, "structure_is_from": "the Materials Project"}, {"formula": "Nb15Pd", "space_group": "Pm-3m", "share_of_atoms": 0.267, "formation_energy_eV_per_atom": -0.062, "structure_is_from": "our own calculations"}, {"formula": "Ti3Pd5", "space_group": "P4/mmm", "share_of_atoms": 0.133, "formation_energy_eV_per_atom": -0.63, "structure_is_from": "the Materials Project"}], "energy_above_that_mixture_meV_per_atom": 69}, "notes_on_the_results": {"notes": ["The magnetic order is undecided, since the lowest states are too close to rank with confidence."]}, "run_times": {"relaxation_and_ground_state": ["The learned potential PET-MAD, first guess at the structure, which DFT may not use (4 atoms): 13 s on 4 vCPUs (AMD EPYC).", "r²SCAN single point, 13 runs: from 5 s (4 atoms, 486 k-points, light settings) to 25 s (16 atoms, 162 k-points, spin-polarised, light settings) on 4 vCPUs (AMD EPYC), summing to 2.3 min.", "r²SCAN single point, 5 runs (spin-polarised): from 17 s (16 atoms, 256 k-points, light settings) to 78 s (16 atoms, 864 k-points) on 16 vCPUs (AMD EPYC), summing to 2.5 min.", "r²SCAN relaxation (4 atoms, 588 k-points, spin-polarised, 6 steps): 16 s on 4 vCPUs (AMD EPYC).", "r²SCAN relaxation, 4 runs (spin-polarised): from 14 s (4 atoms, 3,380 k-points, 4 steps) to 94 s (16 atoms, 864 k-points, 5 steps) on 16 vCPUs (AMD EPYC), summing to 2.6 min.", "r²SCAN single point, 2 runs (8 atoms, spin-polarised, light settings): 39 s (243 k-points) and 42 s (294 k-points) on 4 vCPUs (AMD EPYC).", "r²SCAN single point with band energies (8 atoms, 1,728 k-points, bands at 198 k-points, spin-polarised): 32 s on 16 vCPUs (AMD EPYC).", "Together these used 1.8 vCPU-hours."]}}